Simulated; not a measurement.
{"formula": "Ca3Mg4Sn4", "space_group": "Immm", "property": "relaxed structure and formation energy", "method": {"name": "r²SCAN", "program": "dft", "known_error": "On alloys and other crystals with few anions or none in our tests, it missed measured formation enthalpies by 0.05 eV per atom and volumes by 1.5% on average. Its competing phases and elements may have used one too. Put on one zero, their energies agreed within 0.13 meV per atom in nine of ten, but about one magnetic run in fifty ended in another state."}, "notes": ["A learned potential took the relaxation's first steps, and DFT finished it. No distortion of lower symmetry was looked for, except any that an order of spins or orbitals brings, so the crystal may be unstable against one.", "The values with spin–orbit coupling rest on a further run, with no atom moved. All the others leave it out.", "The hull is built from a list of measured and predicted phases of these elements, in the same method. Most of those were relaxed by a learned potential and then loosely by DFT, which in a few left the potential's cell as it was.", "The states at the Fermi level are averaged over about 0.1 eV.", "A label such as Ca1 counts that element's sites, in the structure's order.", "The formation energy is relative to fcc Ca, hcp Mg and grey Sn.", "Our list of phases has no other structure of this formula, so none was compared.", "r²SCAN puts grey tin, the reference for Sn, about 0.1 eV per atom too far below white tin, the metal (against the real difference in Mehl et al., arXiv:2010.07168). So a metal's formation energy can be about 0.1 eV too high for each Sn atom, as our fit to measured intermetallics also finds, with a wide scatter. That changes its energy above the hull only where elemental Sn is a competing phase."], "structure": {"cell": {"a": 4.723, "b": 7.796, "c": 15.806}, "sites": [["Ca", "2a", 0, 0, 0], ["Ca", "4j", 0.5, 0, 0.3842], ["Mg", "8l", 0, 0.3016, 0.3277], ["Sn", "4h", 0, 0.1901, 0.5], ["Sn", "4i", 0, 0, 0.219]], "relaxed_in": "r²SCAN", "before_relaxation": {"source": "a calculated one from the Alexandria database", "space_group": "Immm", "cell": {"a": 4.758, "b": 7.78, "c": 15.896}, "sites": [["Ca", "2a", 0, 0, 0], ["Ca", "4j", 0.5, 0, 0.3829], ["Mg", "8l", 0, 0.3017, 0.3279], ["Sn", "4h", 0, 0.1918, 0.5], ["Sn", "4i", 0, 0, 0.2181]]}}, "values": {"formation_energy_eV_per_atom": -0.555, "energy_above_hull_meV_per_atom": 14, "cohesive_energy_eV_per_atom": 2.93, "band_gap_eV": 0.0, "states_at_fermi_level_per_eV_per_atom": 0.13, "unenhanced_sommerfeld_coefficient_mJ_per_K2_per_mol_of_atoms": 0.32, "density_g_per_cm3": 3.95, "volume_Å3_per_atom": 26.45, "magnetic_order": "none", "formation_energy_with_spin_orbit_eV_per_atom": -0.557, "band_gap_with_spin_orbit_eV": 0.0, "states_at_fermi_level_with_spin_orbit_per_eV_per_atom": 0.14, "dimensions_of_bonding": 3, "is_polar": false, "nearest_neighbours_Å": {"Mg–Sn": 2.86, "Ca–Sn": 3.34}, "neighbours": {"Ca1": "6 Sn (4 at 3.38 and 2 at 3.46 Å) and 8 Mg at 3.92 Å", "Ca2": "6 Sn (4 at 3.34 and 2 at 3.52 Å), 6 Mg (4 at 3.45 and 2 at 3.69 Å) and 1 Ca at 3.66 Å", "Mg": "4 Sn (1 at 2.86, 1 at 2.91 and 2 at 2.92 Å), 3 Mg (1 at 3.09 and 2 at 3.50 Å) and 5 Ca (2 at 3.45, 1 at 3.69 and 2 at 3.92 Å)", "Sn1": "2 Mg at 2.86 Å, 1 Sn at 2.96 Å and 6 Ca (4 at 3.34 and 2 at 3.38 Å)", "Sn2": "6 Mg (2 at 2.91 and 4 at 2.92 Å) and 3 Ca (1 at 3.46 and 2 at 3.52 Å)"}, "lowest_mixture_of_other_formulas": [{"formula": "CaMgSn", "space_group": "Pnma", "share_of_atoms": 0.727, "formation_energy_eV_per_atom": -0.65, "structure_is_from": "the Materials Project"}, {"formula": "Mg2Sn", "space_group": "Fm-3m", "share_of_atoms": 0.182, "formation_energy_eV_per_atom": -0.26, "structure_is_from": "the Materials Project"}, {"formula": "CaSn2", "space_group": "R-3m", "share_of_atoms": 0.091, "formation_energy_eV_per_atom": -0.548, "structure_is_by_analogy": true}], "energy_above_that_mixture_meV_per_atom": 14}, "notes_on_the_results": {"notes": ["The relaxed crystal is itself among the listed phases, one from Alexandria.", "No moments survive from a start with parallel spins.", "It has no gap, as the valence and conduction bands overlap, by at least 0.42 eV.", "With spin–orbit coupling it has no gap, as the valence and conduction bands overlap by at least 0.43 eV. Without it there is none, as they overlap by at least 0.42 eV. The two overlaps come from different k-points, so a change in them needn't all be the coupling's."]}, "run_times": {"relaxation_and_ground_state": ["The learned potential PET-MAD, first guess at the structure, which DFT may not use (11 atoms): 11 s on 4 vCPUs (AMD EPYC).", "r²SCAN single point, 3 runs (11 atoms): from 16 s (45 k-points, spin-polarised) to 26 s (135 k-points, spin-polarised, light settings) on 4 vCPUs, summing to 59 s.", "r²SCAN single point (11 atoms, 384 k-points): 13 s on 16 vCPUs (Intel Xeon).", "r²SCAN relaxation (11 atoms, 135 k-points, 5 steps): 14 s on 16 vCPUs (Intel Xeon).", "r²SCAN single point with band energies, 3 runs (11 atoms, 160 k-points): from 12 s (bands at 22 k-points) to 44 s (bands at 175 k-points) on 4 vCPUs (Intel Xeon), summing to 78 s.", "r²SCAN single point with band energies (11 atoms, 160 k-points, bands at 480 k-points): 15 s on 16 vCPUs (AMD EPYC).", "r²SCAN single point with density of states (11 atoms, 72 k-points, 576-point k-mesh for the density of states): 7 s on 16 vCPUs (AMD EPYC).", "r²SCAN+SOC single point with density of states (11 atoms, 72 k-points, 576-point k-mesh for the density of states): 90 s on 16 vCPUs (Intel Xeon).", "r²SCAN+SOC single point with band energies (11 atoms, 72 k-points, bands at 12 k-points): 25 s on 4 vCPUs (Intel Xeon 6975P-C).", "Together these used 49 vCPU-minutes."]}}